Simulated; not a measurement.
{"formula": "SrTiO3", "space_group": "Pm-3m", "property": "a dopant's or impurity's charge states, levels and formation energy", "of": {"defect": "interstitial W"}, "series": ["Guests between the atoms in SrTiO3 (Pm-3m)", "W between the atoms in different crystals"], "results": {"r²SCAN": {"method": {"name": "r²SCAN supercell at one k-point, searched from several starting structures in PBEsol, with more supplied afterwards, corrected for its size, and set against HSE06's band edges, with the energies of the states that are stable or nearly so from a larger supercell of 130 atoms", "program": "VASP 6.6.1 for the supercells and the alignment of the band edges, and our DFT code for the host's permittivities, gap in HSE06 and competing phases, with our own scripts for the search, the relaxations and the size correction", "known_error": "As it's run here, against 10 measured levels of interstitials (all in Si or Ge), this method was 0.08 eV off on average, or 7% of the gap (18% at worst), where guessing mid-gap is 27% off. Any that it didn't find in the gap (2) count as at its edge. That passed our mark. As it's run here, against 33 measured levels of 4d and 5d metals on a site (21 in Si or Ge), this method was 0.18 eV off on average, or 14% of the gap (35% at worst), and mostly too high, where guessing mid-gap is 26% off. Any that it didn't find in the gap (5) count as at its edge. That passed our mark. The tests of the method as it's run here weren't blind: the calculation, and our rules for which values count, were refined after results on those cases had been seen, though nothing was fitted to them. Formation energies were checked only for 8 interstitial 3d metals in Si, and were 0.43 eV (16%) from measured ones on average, and mostly too low.", "formation_energies": "They are VASP's, all lowered by 0.68 eV, which is our DFT code's difference from it on single points at a charge of +6, each with its own elements. That is because VASP's PAW files here are lighter. At a charge of +4 the shifted energy still lies about 0.23 eV below our DFT code's. The codes' difference can change with the guest's valence and bonds, so at another charge most of that shift may not apply."}, "values": {"host_band_gap_in_HSE06_eV": 3.33, "stable_charges": [6, 4, 0], "further_charges_may_be_stable": true, "transition_levels": [{"charges": "+6/+4", "above_valence_band_eV": 2.88, "below_conduction_band_eV": 0.45}, {"charges": "+4/0", "above_valence_band_eV": 3.12, "below_conduction_band_eV": 0.21}], "formation_energy_with_fermi_level_at_valence_band_top_eV": {"+6": -10.84, "+5": -7.73, "+4": -5.07, "+1": 4.37, "0": 7.42}, "formation_energy_with_fermi_level_in_mid_gap_eV": -0.85, "growth_for_these_energies": {"favours_the_defect": "most", "chemical_potentials_from_elements_at_0_K_eV": {"W": 0.0}, "in_equilibrium_with": ["elemental W"]}, "unpaired_electrons": {"+6": 0, "+4": 0, "0": 2}, "capture_of_a_carrier": {"charge_before": 4, "captures": "hole", "zero_phonon_line_eV": 2.66, "relaxation_energy_eV": 0.99, "mean_phonon_energy_meV": 65, "huang_rhys_factor": 15.1, "classical_barrier_to_nonradiative_capture_eV": 0.71, "emission_peak_if_radiative_eV": 1.67, "emission_width_at_300_K_eV": 0.65}}, "bader_charges": {"method": "Bader's partition of r²SCAN's density in our DFT code, on VASP's structures and spins, in units of e. They are usually much smaller than formal charges.", "by_the_cell's_charge": {"+6": {"guest": 3.17, "nearest_neighbours": [{"element": "O", "count": 6, "mean_charge": -1.25, "in_the_perfect_crystal": -1.32}]}, "+4": {"guest": 2.75, "nearest_neighbours": [{"element": "O", "count": 6, "mean_charge": -1.26, "in_the_perfect_crystal": -1.32}]}, "0": {"guest": 1.04, "nearest_neighbours": [{"element": "O", "count": 4, "mean_charge": -1.31, "in_the_perfect_crystal": -1.32}]}}}, "second_code": {"method": "Our DFT code repeated the stable states in r²SCAN as single points on VASP's structures and spins, with its own PAW files and its own energies of the elements. It then searched each for a lower electronic state, with the spin free and the atoms held. The structures, the band edges, any change in a larger supercell and any hydrogen-like estimate are taken from the first calculation, so those aren't checked.", "levels_above_valence_band": {"(+6/+4)": {"VASP_eV": 2.88, "dft_eV": 3.0, "difference_as_percent_of_the_gap": 3.4}}, "formation_energy_from_the_elements_in_mid_gap": {"dft_eV": -0.85, "difference_as_percent": -419.0}, "search_by_charge": {"+6": "It found no state more than 0.05 eV lower.", "+4": "It found no state more than 0.05 eV lower.", "0": "It found no state more than 0.05 eV lower."}}}, "HSE06": {"method": {"name": "HSE06 supercell at one k-point, with the atoms relaxed from where r²SCAN left them after a search in PBEsol, and from the structures that were supplied afterwards, and corrected for its size, with r²SCAN's changes of energy in a larger supercell of 130 atoms", "program": "Our DFT code, after the semilocal runs in VASP 6.6.1, with our own scripts for the search, the relaxations and the size correction", "known_error": "As it's run here, against 9 measured levels of interstitials (all in Si or Ge), this method was 0.13 eV off on average, or 12% of the gap (28% at worst), where guessing mid-gap is 26% off. Any that it didn't find in the gap (2) count as at its edge. That missed our pass mark, since it lacked over a fifth of the levels. It gave no value for 1 more. As it's run here, against 33 measured levels of 4d and 5d metals on a site (21 in Si or Ge), this method was 0.12 eV off on average, or 10% of the gap (32% at worst), and mostly too high, where guessing mid-gap is 26% off. Any that it didn't find in the gap (6) count as at its edge. That passed our mark. The tests of the method as it's run here weren't blind: the calculation, and our rules for which values count, were refined after results on those cases had been seen, though nothing was fitted to them."}, "values": {"host_band_gap_eV": 3.33, "stable_charges": null, "transition_levels": [{"charges": "+6/+5", "above_valence_band_eV": 2.44, "below_conduction_band_eV": 0.89}, {"charges": "+5/+4", "above_valence_band_eV": 3.07, "below_conduction_band_eV": 0.26}, {"charges": "+4/+3", "above_valence_band_eV": 3.17, "below_conduction_band_eV": 0.16}, {"charges": "+3/+1", "above_valence_band_eV": null, "below_conduction_band_eV": null}, {"charges": "+1/0", "above_valence_band_eV": null, "below_conduction_band_eV": null}]}}, "DD-RSH-CAM": {"method": {"name": "DD-RSH-CAM supercell at one k-point, with the atoms relaxed from where r²SCAN left them after a search in PBEsol, and from the structures that were supplied afterwards, and corrected for its size, with r²SCAN's changes of energy in a larger supercell of 130 atoms", "program": "Our DFT code, after the semilocal runs in VASP 6.6.1, with our own scripts for the search, the relaxations and the size correction", "known_error": "As it's run here, against 9 measured levels of interstitials (all in Si or Ge), this method was 0.23 eV off on average, or 20% of the gap (54% at worst), and mostly too high, where guessing mid-gap is 26% off. Any that it didn't find in the gap (2) count as at its edge. That missed our pass mark, since it lacked over a fifth of the levels. It gave no value for 1 more. As it's run here, against 31 measured levels of 4d and 5d metals on a site (21 in Si or Ge), this method was 0.17 eV off on average, or 13% of the gap (32% at worst), and mostly too high, where guessing mid-gap is 25% off. Any that it didn't find in the gap (6) count as at its edge. That passed our mark. It gave no value for 2 more. The tests of the method as it's run here weren't blind: the calculation, and our rules for which values count, were refined after results on those cases had been seen, though nothing was fitted to them."}, "values": {"host_band_gap_eV": 4.27, "stable_charges": [6, 5, 1, 0], "further_charges_may_be_stable": true, "transition_levels": [{"charges": "+6/+5", "above_valence_band_eV": 2.72, "below_conduction_band_eV": 1.55}, {"charges": "+5/+1", "above_valence_band_eV": 3.63, "below_conduction_band_eV": 0.63}, {"charges": "+1/0", "above_valence_band_eV": 3.93, "below_conduction_band_eV": 0.34}]}}}, "formation_energy_from_the_elements_in_mid_gap": {"about": "The guest comes from its element at 0 K, and any atom that it replaces returns to its own, so no compound limits their chemical potentials. The Fermi level is in the middle of HSE06's gap, and each method has its own lowest charge there. The elements have r²SCAN's structures and magnetic orders in each method, but for weak moments and moves worth under 0.05 eV, and any change that r²SCAN found in a larger supercell is added in each. Unless it's noted otherwise, the r²SCAN and rev-vdW-DF2 values are VASP's, shifted by our DFT code's difference from it on single points in r²SCAN. The HSE06 value comes from the same code and supercells as its levels, with no dispersion forces. The rev-vdW-DF2 value comes from single points in VASP on r²SCAN's structures and spins, at each charge within 0.5 eV of the lowest in r²SCAN. HSE06's and rev-vdW-DF2's formation energies haven't been checked against measurements. The shift of VASP's values is 0.68 eV downwards.", "r²SCAN": {"program": "VASP, shifted towards our DFT code", "charge": 6, "energy_eV": -0.85}, "HSE06": {"no_value": "It isn't settled in this method."}, "rev-vdW-DF2": {"program": "VASP, shifted towards our DFT code", "charge": 6, "energy_eV": -0.57}, "agreement": {"on_the_sign": "they agree", "spread_eV": 0.28, "spread_as_percent_of_the_mean_size": 39}}, "explaining_quantities": {"about": "These are for the first supercell, and the charges that came out stable, except those whose energy is only an estimate. Each functional relaxes from the last one's structure, and stops once it's predicted to gain under 8 meV more (16 in r²SCAN, after its first step), so distances may be a few hundredths of an Å off its own minimum, or still the last one's. One k-point can split bonds that should be equal, by as much as 6% for a soft centre in a narrow gap, and so a splitting of that size doesn't show a real distortion. A guest's move off its site may be false too. Orbitals are Kohn–Sham ones at the supercell's one k-point, which misses the band edges, and count from that functional's own valence-band top with no correction for the cell's charge, so they aren't transition levels. The nearest atoms needn't all be bonded.", "host_band_edges_on_r²SCAN's_structure_with_the_mean_potentials_aligned": {"r²SCAN": {"valence_band_top_eV": 0.0, "conduction_band_bottom_eV": 2.24}, "HSE06": {"valence_band_top_eV": -0.7, "conduction_band_bottom_eV": 2.63}}, "r²SCAN": {"moments_and_shares": "within VASP's atomic spheres", "by_charge": {"+6": {"nearest_atoms_Å": {"O": [1.88, 1.88, 1.91, 1.92, 1.92, 2.06]}, "largest_move_of_a_host_atom_Å": 3.77, "the_cell's_moment_μB": 0, "highest_filled_orbital": {"eV": -0.37, "percent_on_the_guest": 0}, "lowest_empty_orbital": {"eV": 2.48, "percent_on_the_guest": 7}}, "+4": {"nearest_atoms_Å": {"O": [1.88, 1.89, 1.93, 2.0, 2.02, 2.04]}, "largest_move_of_a_host_atom_Å": 2.32, "the_cell's_moment_μB": 0, "highest_filled_orbital": {"eV": 1.59, "percent_on_the_guest": 32}, "lowest_empty_orbital": {"eV": 2.53, "percent_on_the_guest": 12}}, "0": {"nearest_atoms_Å": {"O": [2.08, 2.08, 2.08, 2.08]}, "largest_move_of_a_host_atom_Å": 0.75, "the_cell's_moment_μB": 2, "moment_on_the_guest_μB": 1.35, "highest_filled_orbital": {"eV": 2.15, "percent_on_the_guest": 73}, "lowest_empty_orbital": {"eV": 2.73, "percent_on_the_guest": 6}}}}, "HSE06": {"moments_and_shares": "Hirshfeld's and Voronoi's, in our DFT code", "by_charge": {"+6": {"is_settled": false, "nearest_atoms_Å": {"O": [1.87, 1.88, 1.9, 1.91, 1.91, 2.06]}, "largest_move_of_a_host_atom_Å": 3.78, "the_cell's_moment_μB": 0, "highest_filled_orbital": {"eV": -0.49, "percent_on_the_guest": 0}, "lowest_empty_orbital": {"eV": 3.61, "percent_on_the_guest": 6}}, "+5": {"is_settled": false, "nearest_atoms_Å": {"O": [1.84, 1.84, 1.88, 1.91, 1.99, 1.99]}, "largest_move_of_a_host_atom_Å": 2.82, "the_cell's_moment_μB": 1, "moment_on_the_guest_μB": 0.01, "highest_filled_orbital": {"eV": 1.57, "percent_on_the_guest": 0}, "lowest_empty_orbital": {"eV": 3.6, "percent_on_the_guest": 13}}, "+4": {"is_settled": false, "nearest_atoms_Å": {"O": [1.88, 1.88, 1.94, 1.98, 2.01, 2.02]}, "largest_move_of_a_host_atom_Å": 2.29, "the_cell's_moment_μB": 0, "highest_filled_orbital": {"eV": 1.85, "percent_on_the_guest": 24}, "lowest_empty_orbital": {"eV": 3.72, "percent_on_the_guest": 9}}, "+3": {"is_settled": false, "nearest_atoms_Å": {"O": [1.91, 1.92, 1.99, 2.0, 2.02, 2.06]}, "largest_move_of_a_host_atom_Å": 2.29, "the_cell's_moment_μB": 1, "moment_on_the_guest_μB": 0.63, "highest_filled_orbital": {"eV": 2.8, "percent_on_the_guest": 41}, "lowest_empty_orbital": {"eV": 3.79, "percent_on_the_guest": 2}}, "+1": {"is_settled": false, "nearest_atoms_Å": {"O": [2.07, 2.07, 2.08, 2.08]}, "largest_move_of_a_host_atom_Å": 0.73, "the_cell's_moment_μB": 3, "moment_on_the_guest_μB": 2.21, "highest_filled_orbital": {"eV": 2.17, "percent_on_the_guest": 24}, "lowest_empty_orbital": {"eV": 3.82, "percent_on_the_guest": 6}}, "0": {"is_settled": false, "nearest_atoms_Å": {"O": [2.07, 2.07, 2.07, 2.07]}, "largest_move_of_a_host_atom_Å": 0.76, "the_cell's_moment_μB": 2, "moment_on_the_guest_μB": 1.31, "highest_filled_orbital": {"eV": 2.76, "percent_on_the_guest": 61}, "lowest_empty_orbital": {"eV": 3.86, "percent_on_the_guest": 3}}}}, "DD-RSH-CAM": {"moments_and_shares": "Hirshfeld's and Voronoi's, in our DFT code", "by_charge": {"+6": {"nearest_atoms_Å": {"O": [1.86, 1.88, 1.89, 1.9, 1.91, 2.07]}, "largest_move_of_a_host_atom_Å": 3.77, "the_cell's_moment_μB": 0, "highest_filled_orbital": {"eV": -0.49, "percent_on_the_guest": 0}, "lowest_empty_orbital": {"eV": 4.52, "percent_on_the_guest": 10}}, "+5": {"nearest_atoms_Å": {"O": [1.83, 1.83, 1.87, 1.9, 1.99, 2.0]}, "largest_move_of_a_host_atom_Å": 2.8, "the_cell's_moment_μB": 1, "moment_on_the_guest_μB": 0.01, "highest_filled_orbital": {"eV": 1.27, "percent_on_the_guest": 0}, "lowest_empty_orbital": {"eV": 4.49, "percent_on_the_guest": 17}}, "+1": {"nearest_atoms_Å": {"O": [2.07, 2.07, 2.07, 2.07]}, "largest_move_of_a_host_atom_Å": 0.72, "the_cell's_moment_μB": 3, "moment_on_the_guest_μB": 2.27, "highest_filled_orbital": {"eV": 2.49, "percent_on_the_guest": 24}, "lowest_empty_orbital": {"eV": 4.72, "percent_on_the_guest": 9}}, "0": {"nearest_atoms_Å": {"O": [2.08, 2.08, 2.08, 2.08]}, "largest_move_of_a_host_atom_Å": 0.75, "the_cell's_moment_μB": 2, "moment_on_the_guest_μB": 1.42, "highest_filled_orbital": {"eV": 3.19, "percent_on_the_guest": 61}, "lowest_empty_orbital": {"eV": 4.76, "percent_on_the_guest": 2}}}}}, "structure": {"host": {"relaxed_in": "r²SCAN", "relaxed_by": "our DFT code", "cell": {"a": 3.907}, "sites": [["Sr", "1a", 0, 0, 0], ["Ti", "1b", 0.5, 0.5, 0.5], ["O", "3c", 0, 0.5, 0.5]], "starting_structure": "a measured one from the Crystallography Open Database"}, "defect_in_r²SCAN": {"supercell_vectors_Å": [[3.907, 7.813, 3.907], [3.907, 3.907, -7.813], [-3.907, 7.813, -3.907]], "the_16_nearest_atoms_from_the_guest_by_charge_Å": {"+6": [["O", 1.87, -0.07, -0.21], ["O", 0.2, 0.12, 1.87], ["O", -0.28, -0.11, -1.88], ["O", -0.09, -1.91, 0.1], ["O", -0.01, 1.92, -0.13], ["O", -2.01, 0.07, 0.42], ["Sr", 1.76, -1.96, -2.04], ["Sr", 1.9, -1.95, 1.97], ["Sr", -2.05, 1.93, -1.91], ["Sr", 1.97, 1.93, -2.0], ["Sr", 2.01, 1.99, 1.9], ["Sr", -1.46, 2.51, 1.9], ["Sr", -1.98, -2.01, -2.03], ["Sr", -1.93, -2.13, 1.96], ["Ti", -3.15, 0.78, 1.93], ["Ti", 0.02, 0.04, 3.87]], "+4": [["O", -0.27, 1.85, -0.14], ["O", 1.86, 0.01, 0.33], ["O", -0.39, -0.04, 1.89], ["O", -1.89, -0.39, -0.51], ["O", 0.1, -2.02, 0.0], ["O", 0.57, -0.04, -1.96], ["Ti", -0.62, -1.47, -1.83], ["Sr", 1.81, 2.0, 1.96], ["Sr", 1.82, -2.08, 1.92], ["Sr", 1.9, 2.0, -2.02], ["Sr", -2.1, -2.01, 1.83], ["Sr", -2.14, 1.94, 1.95], ["Sr", -2.18, 1.84, -2.05], ["Sr", 2.18, -2.11, -2.05], ["O", -1.77, -0.38, -3.3], ["Ti", 3.82, -0.07, 0.01]], "0": [["O", 0.01, 2.08, 0.0], ["O", -0.01, -2.08, 0.0], ["O", 0.03, -0.01, 2.08], ["O", -0.04, 0.01, -2.08], ["Sr", 2.7, 0.03, 0.03], ["Sr", -2.7, -0.03, -0.03], ["Ti", 0.0, -1.96, -1.96], ["Ti", 0.0, 1.96, 1.96], ["Ti", -0.01, -1.97, 1.96], ["Ti", 0.01, 1.97, -1.96], ["O", 1.96, -1.87, -1.86], ["O", -1.96, 1.87, 1.86], ["O", 1.99, 1.94, -1.91], ["O", -1.99, -1.94, 1.91], ["O", 1.98, 1.96, 1.94], ["O", 1.98, -1.95, 1.94]]}}}, "notes": {"on all the methods": ["The perfect crystal gains by a distortion that a defect or a carrier set off in another calculation, so it is probably unstable at 0 K. These numbers count from the undistorted form, and a state whose cell has taken up that distortion comes out too low.", "Charges from +6 to 0 were calculated, in a supercell of 60 atoms whose images lie 9.6 Å apart. There, at one mean-value k-point, away from Γ, VASP relaxed 123 defect structures with PBEsol, and then, with r²SCAN, the best at each charge that the defect held. A relaxation stops, often at its first step in the second functional, once it is predicted to gain under 4 meV more in the first or 8 meV in the second (16 after its first step), and that gain is counted. One that runs out of steps may have up to 50 meV left. The size correction (after Kumagai and Oba) uses a static permittivity taken as over 200. In our DFT code's perturbation theory with r²SCAN a polar vibration is imaginary, at 91i cm⁻¹, so the crystal has no static permittivity of its own, and that vibration is taken as real and very soft. Of the structures in PBEsol, 84 began from random places, at charges of +6, +5, +4, +3, +2, +1 and 0, and 16 of these came to no usable end. Where PBEsol left other forms near the best there, the lowest few were relaxed in r²SCAN too. Last, six in PBEsol began from the best structure of a nearby charge, which led to a lower state at a charge of +3. That stage, with its finds carried to nearby charges, lowered the first supercell's own state by 0.22 eV at +4 and 0.10 eV at +3. Since the first supercell's size can decide between close structures, three more of them, at charges of +4 and +3, were relaxed in r²SCAN in a larger one too. No clearly lower state came of that. After all that, five more structures were supplied, since other runs of ours suggested a lower state or a further stable charge. At +6 there was one that we had reached by relaxations, at this charge or others, from a structure that a separate search of ours by DFT had found for the same defect in another supercell. At +5 there was one that we had reached by relaxations, at this charge or others, from a starting structure with the guest in a host atom's place and that atom beside it. At +4 and +3 there were two that we had reached by relaxations, at this charge or others, from a structure that our searches by DFT had found for another guest in this crystal. At +2 there was one that we had reached by relaxations, at this charge or others, in a further search of spins on some of the structures that this study had found in PBEsol. Each was relaxed in r²SCAN in the first supercell and, if it was sound there, in the larger one, which decides. That lowered r²SCAN's own state by 1.84 eV at +6, 0.75 eV at +5, 0.80 eV at +4, 0.17 eV at +3 and 0.24 eV at +2. Each form that we had reached so was also tried in PBEsol at any nearby charge where it seemed promising, and only the best were supplied.", "But for what was supplied, only its likeliest places and some random ones were calculated, so a lower one may have been missed.", "A guest that takes a host atom's site, and leaves that atom between the others, can count as this defect too, but the search often misses such forms. The values aren't compared with those of the two as separate defects, which may cost less.", "Only the nearest neighbours are listed, so longer bonds may be left out.", "Every value leaves out spin–orbit coupling, which in r²SCAN narrows the host's gap by 0.02 eV (1%). It is strong in the 5d shell of W, so any level or spin that involves that shell is less sure.", "The host was relaxed with its symmetry kept. On a coarser k-mesh that both codes took, VASP's gap with the supercell's PAW files differs from our DFT code's in HSE06 by −0.077 eV (−2.3%), and in DD-RSH-CAM by −0.089 eV (−2.1%). The conduction-band bottom is set by our DFT code's gap, so depths below it from VASP's cells would change by as much against VASP's own.", "DD-RSH-CAM's share of exact exchange comes from the electronic permittivity in r²SCAN, and wasn't made self-consistent. Fitted to the screening in the random-phase approximation on r²SCAN's bands, its inverse range is 1.43 Å⁻¹.", "The search can still miss a lower structure. In 91 settled defects of a random sample, twelve further random starting structures at each charge that they held lowered the least energy at some Fermi level by over 0.1 eV in 11, in r²SCAN's first supercell. The median of those falls was 0.4 eV (17% of the gap), and the largest 1.9 eV. Counting unstable charges too, 27 of 424 states fell by over 0.1 eV. This record's values include no such further random structures.", "At a charge of +4 and +3, the search's last stage replaced its earlier state, for a gain of under 0.5 eV. That earlier state could still be the lower in a larger supercell or a hybrid.", "To scale any error here, 0.1 eV is 3% of this crystal's gap in HSE06. The tests and other runs of ours that the methods' notes cite mostly used earlier builds of the programs."], "on r²SCAN": ["Aligned by the mean electrostatic potential, HSE06's valence-band top lies 0.70 eV below r²SCAN's, and its conduction-band bottom 0.39 eV above r²SCAN's, whose gap is 2.24 eV with the supercell's settings. Unless it is said below, a deep level stays put while those edges move, so its depth changes by that edge's shift.", "With r²SCAN, VASP also relaxed the states that are stable or nearly so in a larger supercell, of 130 atoms whose images lie 12.4 Å apart, and corrected them likewise. That changed their energies by +0.56 eV at +6, +0.09 eV at +5, −0.04 eV at +4, −0.33 eV at +3, −0.32 eV at +2, −0.19 eV at +1 and −0.29 eV at 0. One more state was run in that cell, but at a charge of +2, a carrier that was held in the first cell didn't stay localised there by our test, which can be too strict, so its energy is less sure. The results include those changes, while the structures and the relaxation that follows a capture are the first cell's. Any other charge takes the change of the nearest one that was repeated. Counting from the valence-band top, the first cell alone gave (+6/0) unsettled at 3.18 eV. A still larger cell might move (+6/+4) and the formation energy by up to as much again, either way.", "The level (+6/+4) takes more than one electron at once (negative U), and there the charge +5 lies 0.22 eV higher. The level (+4/0) is where those two charges cross, but the charge +3 may be stable between them, since its electron might trap itself in so polar a crystal, and no distortion that would trap it was calculated. Whatever that state's energy, the charges +4 and +2 cross 3.23 eV above the valence-band top and 0.10 eV below the conduction-band bottom. The charge of 0 may not be stable at all, since the state at a charge of +3 may lie lower.", "At a charge of +4, it has 6 O at 1.88 to 2.04 Å, and one Ti atom has moved 2.3 Å away from it. At a charge of +6, it has 6 O at 1.88 to 2.06 Å, and one Ti atom has moved 3.8 Å away from it. At a charge of 0, with two unpaired electrons and 75% of the atoms' spin on one W, it has 4 O at 2.08 Å, and 2 Sr atoms have moved 0.7 to 0.8 Å away from it.", "At a charge of +2 it or the atoms near it can rearrange, but the best such structure that was found misses being stable by 0.23 eV where it comes nearest: it has 5 O at 1.98 to 2.14 Å, and one Sr atom has moved 0.9 Å away from it.", "At a charge of +4 the defect can capture a hole from the valence-band top, which frees 2.66 eV. The atoms then move, by 2.8 amu^½ Å in mass-weighted distance, and give 0.99 eV to phonons, so the emission peaks at 1.67 eV. Of that relaxation, 0.40 eV is the correction for the cell's size, mostly for the ions' polarisation beyond it. The motion and its forces are only those within the cell. By the forces that set off that motion, the phonons' mean energy is 65 meV, and so the Huang–Rhys factor is 15. That makes the band 0.60 eV wide at half its height in the cold, and 0.65 eV at 300 K. The two states' parabolas cross 0.71 eV up, which is the classical barrier to capture without light. Any error in HSE06's gap passes into these energies. This capture is at the level (+5/+4), 2.66 eV above the valence-band top and 0.67 eV below the conduction-band bottom. That isn't among the levels above, since the state at a charge of +5 misses being stable by 0.22 eV where it comes nearest. In that state, with one unpaired electron and 75% of the atoms' spin on one Ti and one W, it has 6 O at 1.85 to 2.05 Å, and one Ti atom has moved 2.5 Å away from it. Stiff modes rule the phonons' mean energy, so the Huang–Rhys factor is a lower bound. This isn't the light of a transition within W's own d or f shells, which wasn't calculated. The hole is taken from its band's edge, though by this method it first traps itself in this crystal, by perhaps 0.15 eV, which would lower the zero-phonon line by as much. In our tests of an earlier version of this method in GaN, emission peaks were 0.15 to 0.9 eV too low, or 4 to 26% of its gap.", "Where W has a partly filled d or f shell, its levels are less sure, since r²SCAN misplaces such a shell. No run was made at a negative charge, since the search stops where PBEsol shows no level of the defect's own for more electrons, so such a state isn't ruled out. At a charge of +6 the correction for the cell's size is 0.9 eV. It takes the charge as a point, and hasn't been tested here at so high a charge, so what rests on that state is less sure than usual.", "These further numbers aren't settled. By r²SCAN's own states, at +6, +5, +4, +3, +2, +1 and 0, (+4/0) lies 0.21 eV below the conduction-band bottom, and (+4/+3) lies 0.10 eV inside the conduction band. A carrier in a wide orbital is counted from its band edge there, and moves with it from r²SCAN to HSE06. The energy of so spread an electron depends on the cell. At its one k-point, the perfect crystal's lowest empty level lies 0.39 eV above the conduction-band bottom.", "With the Fermi level less than 1.81 eV above the valence-band top its energy is below zero, so it would form until it had pushed the Fermi level back.", "In such a compound of Ti, HSE06's gap may be too wide as well as too narrow, and the levels' depths err with it. The edges' error also passes into the formation energies of charged states, and of those with a shallow or localised carrier.", "The chemical potentials rest on energies at 0 K in r²SCAN, by our DFT code, of the elements, the host and any competing phases, each relaxed within its symmetry and searched for lower magnetic states in small cells. Those phases were picked from lists of known and predicted crystals by earlier calculations and learned potentials' estimates, so one may have been missed. Unmeasured cells that seem to be only the host with a little of the guest weren't counted.", "At a charge of +6 and +4 it has in effect taken one Ti's site in the first supercell, so the atom without a site is the host's."], "on HSE06": ["Our DFT code then relaxed the perfect cell and 14 of the defect's structures in HSE06, on the same lattice. The perfect cell's atoms hardly moved. The valence-band top is the perfect cell's highest level, moved by HSE06's step from its k-point to the true top, and the gap of 3.3 eV is HSE06's by our DFT code.", "At each structure's end our DFT code searched for a lower electronic state, with the net spin free. The atoms were held in that search, so it can miss a state that is lower only once they have moved. For the states that count it found none more than 0.03 eV lower.", "Last, this hybrid relaxed the defect straight from each supplied structure. At +6, +5, +4, +3 and +2 that gave the state that counts, whose gain on relaxing is from there.", "With r²SCAN, VASP also relaxed the states that are stable or nearly so in a larger supercell, of 130 atoms whose images lie 12.4 Å apart, and corrected them likewise. That changed their energies by +0.56 eV at +6, +0.09 eV at +5, −0.04 eV at +4, −0.33 eV at +3, −0.32 eV at +2, −0.19 eV at +1 and −0.29 eV at 0. One more state was run in that cell, but at a charge of +2, a carrier that was held in the first cell didn't stay localised there by our test, which can be too strict, so its energy is less sure. HSE06 wasn't run in that cell, and its energies at those charges are given the same changes. A still larger cell might move a level by up to as much again, either way. Any other charge takes the change of the nearest one that was repeated.", "As the Fermi level rises through the gap, the defect's charge seems to go from +6 to +5, then +4, then +3, then +1, then 0. (+6/+5) lies 2.44 eV above the valence-band top and 0.89 eV below the conduction-band bottom. (+5/+4) lies 3.07 eV above the valence-band top and 0.26 eV below the conduction-band bottom. (+4/+3) lies 3.17 eV above the valence-band top and 0.16 eV below the conduction-band bottom. (+3/+1) isn't settled: at a charge of +2, a further electron may well be held like the one before it, but this method can't show by how much. Whatever that state's energy, the charges +3 and +1 cross 3.23 eV above the valence-band top and 0.10 eV below the conduction-band bottom. The charge of +1 may not be stable at all, since the state at a charge of +2 may lie lower. (+1/0) isn't settled, and came out 3.29 eV above the valence-band top and 0.04 eV below the conduction-band bottom. No negative state was found to be stable in the gap.", "Counting from the valence-band top, the study from r²SCAN's energies, in the same gap, has (+6/+4) at 2.88 eV; (+4/0) unsettled at 3.12 eV.", "At a charge of +4, it has 6 O at 1.88 to 2.02 Å, and one Ti atom has moved 2.3 Å away from it. At a charge of +5, with one unpaired electron and 76% of the atoms' spin on one Ti, it has 6 O at 1.84 to 1.99 Å, and one Ti atom has moved 2.8 Å away from it. At a charge of +3, with one unpaired electron and 49% of the atoms' spin on one W, it has 6 O at 1.91 to 2.06 Å, and one Ti atom has moved 2.3 Å away from it. At a charge of +6, it has 6 O at 1.87 to 2.06 Å, and one Ti atom has moved 3.8 Å away from it. At a charge of +1, with three unpaired electrons and 72% of the atoms' spin on one W, it has 4 O at 2.08 Å, and 2 Sr atoms have moved 0.7 Å away from it.", "At a charge of +2 it can rearrange, but the best such structure that was found misses being stable by 0.16 eV where it comes nearest: it has 5 O at 1.97 to 2.12 Å and 1 Ti at 2.40 Å, and one Sr atom has moved 0.9 Å away from it.", "The defect's own relaxation in HSE06 gained 0.09 eV at +6, 0.37 eV at +5, 0.09 eV at +4, 0.12 eV at +3, 0.10 eV at +2, 0.05 eV at +1 and 0.04 eV at 0.", "At a charge of +5 the defect can capture a hole from the valence-band top, which frees 2.44 eV. Its luminescence isn't settled, since the larger supercell changed its two charges' energies unequally, and gave no relaxation energy that applies to it. The atoms then move, by 11.5 amu^½ Å in mass-weighted distance. Any error in HSE06's gap passes into these energies. So this capture's relaxation may include a step from one well to another, which one pair of parabolas doesn't describe, and no phonon energy, Huang–Rhys factor, barrier or width is given. The two charges' structures weren't found in matching places and orientations, and copies that are alike in the crystal can differ in energy in this supercell at its one k-point. So the final state was relaxed again from its copy nearest the initial structure, and ended 0.44 eV higher. The forces lead towards that copy, so the distance above is to it.", "Where W has a partly filled d or f shell, its levels are less sure, since its starting structures and spins come mostly from semilocal functionals, and a hybrid too can misplace such a shell. No run was made at a negative charge, since the search stops where PBEsol shows no level of the defect's own for more electrons, so such a state isn't ruled out. At a charge of +6 the correction for the cell's size is −0.1 eV. It takes the charge as a point, and hasn't been tested here at so high a charge, so what rests on that state is less sure than usual.", "These further numbers aren't settled. By HSE06's own states, at +6, +5, +4, +3, +2, +1 and 0, (+3/+2) lies 0.06 eV inside the conduction band.", "The charge +4 is stable by only 0.05 eV, which is within this method's error, so it may not be stable at all. In such a compound of Ti, HSE06's gap may be too wide as well as too narrow, and the levels' depths err with it.", "At a charge of +6, +5, +4 and +3 it has in effect taken one Ti's site in the first supercell, so the atom without a site is the host's."], "on DD-RSH-CAM": ["Our DFT code then relaxed the perfect cell and 14 of the defect's structures in DD-RSH-CAM, on the same lattice. The perfect cell's atoms hardly moved. The valence-band top is the perfect cell's highest level, moved by DD-RSH-CAM's step from its k-point to the true top, and the gap of 4.3 eV is DD-RSH-CAM's by our DFT code. DD-RSH-CAM's share of exact exchange falls from 100% at short range to 18% at long range, which is the inverse of the crystal's electronic permittivity, and is half way between at 0.3 Å. Where a band edge is made of d levels whose shell isn't full, DD-RSH-CAM's gap can be far too wide: by 1 to 3 eV in the monoxides from MnO to NiO (Liu et al., 2020, J. Phys.: Condens. Matter 32, 015502). In our tests it is 0.7 eV too wide in TiO₂, whose shell is empty, and in LiCoO₂, whose cobalt has no moment, it is 6.5 eV where HSE06 gives 4.2.", "At each structure's end our DFT code searched for a lower electronic state, with the net spin free. The atoms were held in that search, so it can miss a state that is lower only once they have moved. For the states that count it found none more than 0.03 eV lower.", "Last, this hybrid relaxed the defect straight from each supplied structure. At +6, +5, +4, +3 and +2 that gave the state that counts, whose gain on relaxing is from there.", "With r²SCAN, VASP also relaxed the states that are stable or nearly so in a larger supercell, of 130 atoms whose images lie 12.4 Å apart, and corrected them likewise. That changed their energies by +0.56 eV at +6, +0.09 eV at +5, −0.04 eV at +4, −0.33 eV at +3, −0.32 eV at +2, −0.19 eV at +1 and −0.29 eV at 0. One more state was run in that cell, but at a charge of +2, a carrier that was held in the first cell didn't stay localised there by our test, which can be too strict, so its energy is less sure. DD-RSH-CAM wasn't run in that cell, and its energies at those charges are given the same changes. A still larger cell might move a level by up to as much again, either way. Any other charge takes the change of the nearest one that was repeated.", "As the Fermi level rises through the gap, the defect's charge goes from +6 to +5, then +1, then 0. (+6/+5) lies 2.72 eV above the valence-band top and 1.55 eV below the conduction-band bottom. (+5/+1) lies 3.63 eV above the valence-band top and 0.63 eV below the conduction-band bottom. It takes more than one electron at once (negative U), and there the charge +4 lies 0.17 eV higher, +3 lies 0.07 eV higher and +2 lies 0.20 eV higher. (+1/0) lies 3.93 eV above the valence-band top and 0.34 eV below the conduction-band bottom. No negative state was found to be stable in the gap.", "Counting from the valence-band top, the study from r²SCAN's energies, in HSE06's gap of 3.3 eV, has (+6/+4) at 2.88 eV; (+4/0) unsettled at 3.12 eV. That puts (+6/+4) 0.45 eV below HSE06's conduction-band bottom.", "At a charge of +5, with one unpaired electron and 78% of the atoms' spin on one Ti, it has 6 O at 1.83 to 2.00 Å, and one Ti atom has moved 2.8 Å away from it. At a charge of +6, it has 6 O at 1.86 to 2.07 Å, and one Ti atom has moved 3.8 Å away from it. At a charge of +1, with three unpaired electrons and 72% of the atoms' spin on one W, it has 4 O at 2.07 Å, and 2 Sr atoms have moved 0.7 Å away from it. At a charge of 0, with two unpaired electrons and 70% of the atoms' spin on one W, it has 4 O at 2.08 Å, and 2 Sr atoms have moved 0.7 Å away from it.", "At a charge of +4 it can rearrange, but the best such structure that was found misses being stable by 0.17 eV where it comes nearest: it has 6 O at 1.88 to 2.02 Å, and one Ti atom has moved 2.3 Å away from it.", "The defect's own relaxation in DD-RSH-CAM gained 0.18 eV at +6, 0.55 eV at +5, 0.15 eV at +4, 0.30 eV at +3, 0.17 eV at +2, 0.10 eV at +1 and 0.06 eV at 0.", "At a charge of +5 the defect can capture a hole from the valence-band top, which frees 2.72 eV. Its luminescence isn't settled, since the larger supercell changed its two charges' energies unequally, and gave no relaxation energy that applies to it. The atoms then move, by 9.4 amu^½ Å in mass-weighted distance. Any error in DD-RSH-CAM's gap passes into these energies. The two charges' structures weren't found in matching places and orientations, and copies that are alike in the crystal can differ in energy in this supercell at its one k-point. So the final state was relaxed again from its copy nearest the initial structure, and ended 0.41 eV higher. The forces lead towards that copy, so the distance above is to it.", "Where W has a partly filled d or f shell, its levels are less sure, since its starting structures and spins come mostly from semilocal functionals, and a hybrid too can misplace such a shell. No run was made at a negative charge, since the search stops where PBEsol shows no level of the defect's own for more electrons, so such a state isn't ruled out. At a charge of +6 the correction for the cell's size is −0.1 eV. It takes the charge as a point, and hasn't been tested here at so high a charge, so what rests on that state is less sure than usual.", "At a charge of +6 and +5 it has in effect taken one Ti's site in the first supercell, so the atom without a site is the host's."]}, "run_times": ["HSE06 single point, with a search for lower states, in our DFT code (60 atoms): 207 s on 8 vCPUs (AMD EPYC).", "HSE06 relaxation, with a search for lower states, in our DFT code, 10 runs (60 to 61 atoms): 83 to 2,484 s each on 8 vCPUs (AMD EPYC, Intel Xeon).", "HSE06 band edges of the host in our DFT code (5 atoms): 6 s on 16 vCPUs (AMD EPYC).", "DD-RSH-CAM single point, with a search for lower states, in our DFT code (60 atoms): 386 s on 8 vCPUs (AMD EPYC).", "DD-RSH-CAM relaxation, with a search for lower states, in our DFT code, 10 runs (60 to 61 atoms): 120 to 5,544 s each on 8 vCPUs (AMD EPYC, Intel Xeon).", "DD-RSH-CAM band edges of the host in our DFT code (5 atoms): 7 s on 16 vCPUs (AMD EPYC).", "HSE06 relaxation, with a search for lower states, in our DFT code, 7 runs (60 to 61 atoms): 17 to 52 s each on one H100.", "HSE06 single point, with a search for lower states, in our DFT code (61 atoms): 10 s on one H100.", "DD-RSH-CAM relaxation, with a search for lower states, in our DFT code, 7 runs (60 to 61 atoms): 25 to 83 s each on one H100.", "DD-RSH-CAM single point, with a search for lower states, in our DFT code (61 atoms): 13 s on one H100.", "HSE06 single point of a reference in our DFT code (1 atoms): 19 s on 8 vCPUs (AMD EPYC).", "r²SCAN single point, with a search for lower states, in our DFT code, 4 runs (60 to 61 atoms): 39 to 124 s each on 8 vCPUs (AMD EPYC, Intel Xeon).", "r²SCAN single point of a reference in our DFT code (1 atoms): 4 s on 8 vCPUs (AMD EPYC)."]}